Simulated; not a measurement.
{"material": "amorphous Si₇₀N₃₀ at 2.581 g/cm³", "family": "covalent amorphous films", "design": {"base": "Si", "second": "N", "second_percent": 30, "third": null, "third_percent": 0, "fourth": null, "fourth_percent": 0, "packing": 99}, "nominal_atomic_percent": {"N": 30.0, "Si": 70.0}, "method": "One cell of this glass, which learned potentials quenched from the melt and DFT then relaxed. One cell's values scatter about the glass's. Springs hindered gas molecules from forming while it was hot, and where there is Si they also hinder any O from bonding to C or H. The density is an input. So fast a quench leaves far more dangling bonds than a real film has, and the composition may really crystallise or unmix. VASP then calculated the cells in r²SCAN+rVV10 at one k-point, without spin. A cell counts as relaxed if no force is over 0.15 eV/Å. A learned potential proposes how the ions follow a strain or a field, and directions in which it slides are pinned. That can leave one cell's modulus a fifth too high. The moduli are Voigt's averages, an upper bound. Neighbours are counted within 0.4 Å of the sum of their covalent radii but not across four-membered rings, and their means are over the atoms other than hydrogen. The mean bond length averages each kind of bond's median, and leaves out bonds to hydrogen. The formation energy is from the elements' crystals and molecules, whose runs had their own cutoff and k-meshes, with no correction. The electrons' responses are plain r²SCAN's. The spectrum is of independent electrons on a finer mesh, with the empty bands raised by HSE06's shift. The index is at 633 nm, from ε∞ in a finite field, with that spectrum's dispersion. A defect's absorption can pull a cell's index below √ε∞.", "check_against_measurements": {"summary": "Against measurements on deposited films, at their measured densities, this method's mean error, and its root-mean-square error in a change, were: Young's modulus 15% high and 31% (9 cases, and 4 with no value); index 31% high and 76% (10 cases, and 7 with no value); dielectric constant κ 4% low and 23% (13 cases, and 1 with no value). Over amorphous materials of all sorts, they were 1% high and 2% for 50 bond lengths, and 1% high and 13% for 53 coordination numbers. The index did no better than predicting no change. No formation energy or thermal conductivity was compared.", "properties": {"Young's modulus": {"bar": "missed, with an error in a change of 31%, against a bar of 22% and 143% for predicting no change", "least_change_taken_as_resolved": "37%"}, "dielectric constant κ": {"bar": "missed, with an error in a change of 23%, against a bar of 15% and 40% for predicting no change", "least_change_taken_as_resolved": "27%"}, "mean bond length": {"bar": "missed, with an error in a change of 2.7% among films, against a bar of 2% and 22% for predicting no change", "least_change_taken_as_resolved": "4%"}, "mean coordination number": {"bar": "missed, with an error in a change of 13% (15% among films), against a bar of 10% and 69% for predicting no change", "least_change_taken_as_resolved": "17%"}}, "failed": {"refractive index": "an error in a change of 76%, against a bar of 3.5% and 18% for predicting no change"}}, "atoms_in_the_cell": {"N": 30, "Si": 70}, "density_g_per_cm3": 2.581, "youngs_modulus_gpa": 163.837, "mean_coordination": 3.74, "mean_bond_length_angstrom": 2.077, "formation_energy_ev_per_atom": -0.398, "pressure_gpa": -1.82, "bulk_modulus_gpa": 105.172, "shear_modulus_gpa": 66.044, "hse06_gap_between_levels_at_gamma_ev": 0.667, "failures": ["It gave no response to a field. Its ε∞ was very uneven or far too large, as a level in the gap can make it, and is left out."], "structure_from_the_learned_potential": {"cubic_cell_side_angstrom": 11.536, "positions_angstrom": {"N": [[0.569, 7.623, 3.427], [4.306, 3.572, 5.962], [2.226, 7.741, 7.909], [3.759, 6.905, 10.031], [9.401, 7.109, 2.953], [1.42, 9.109, 5.639], [2.646, 1.897, 7.517], [1.064, 8.763, 0.986], [1.564, 6.197, 5.607], [3.23, 7.453, 3.849], [11.218, 10.539, 10.835], [2.177, 4.72, 7.85], [11.519, 9.107, 8.391], [2.431, 9.552, 10.185], [1.503, 1.806, 3.061], [11.388, 6.398, 7.867], [1.544, 3.348, 5.449], [2.258, 4.4, 10.758], [0.947, 10.521, 3.167], [1.003, 7.174, 10.338], [10.917, 0.807, 1.544], [11.138, 5.034, 3.979], [2.648, 6.439, 1.03], [4.154, 2.464, 3.196], [2.342, 4.727, 3.271], [1.903, 11.491, 0.691], [1.281, 0.423, 5.534], [4.025, 0.611, 5.461], [11.321, 6.141, 1.239], [2.439, 10.672, 7.687]], "Si": [[9.869, 10.254, 5.384], [6.263, 11.281, 3.02], [5.52, 4.714, 11.495], [8.904, 3.278, 1.282], [4.979, 10.675, 4.969], [10.961, 6.395, 2.939], [6.383, 1.638, 9.86], [7.059, 3.722, 2.747], [6.974, 3.124, 8.018], [2.734, 3.455, 6.735], [1.368, 4.084, 9.296], [9.975, 5.436, 0.307], [5.755, 4.544, 6.465], [2.676, 0.456, 6.544], [10.958, 0.914, 8.392], [9.671, 0.748, 6.508], [8.631, 9.29, 0.508], [1.719, 7.656, 4.689], [9.482, 1.335, 2.723], [4.889, 2.323, 11.477], [5.274, 7.324, 9.228], [11.147, 2.458, 0.614], [2.425, 7.872, 9.631], [6.222, 7.723, 2.82], [8.266, 9.256, 9.358], [5.529, 5.533, 2.173], [1.497, 6.237, 7.308], [4.671, 8.163, 4.587], [3.436, 5.659, 11.191], [1.472, 9.214, 7.384], [6.392, 9.521, 1.186], [3.136, 10.894, 9.304], [0.899, 1.905, 4.711], [1.53, 1.808, 8.874], [7.315, 8.577, 7.264], [10.139, 2.196, 10.092], [8.559, 4.83, 8.54], [5.504, 1.93, 2.194], [1.09, 7.072, 0.55], [6.323, 10.684, 6.889], [7.584, 4.799, 4.801], [9.917, 4.467, 5.161], [0.635, 10.5, 4.878], [6.065, 9.347, 10.297], [7.459, 1.237, 6.671], [5.461, 7.058, 6.84], [8.319, 1.498, 11.255], [5.432, 11.177, 9.019], [7.075, 5.969, 10.022], [2.644, 3.101, 2.625], [1.28, 10.051, 11.414], [9.073, 8.065, 5.938], [6.964, 1.925, 4.48], [0.315, 9.058, 2.484], [1.915, 3.162, 0.412], [10.592, 10.331, 9.206], [1.038, 0.397, 2.155], [8.578, 10.767, 3.46], [4.662, 2.184, 4.868], [9.958, 11.257, 0.322], [9.923, 6.035, 6.968], [2.642, 1.107, 11.053], [10.567, 4.418, 9.792], [9.56, 8.824, 2.483], [8.072, 7.054, 4.082], [3.26, 6.093, 2.643], [11.21, 7.511, 9.205], [1.243, 4.822, 4.581], [9.088, 7.372, 10.548], [10.197, 2.168, 4.8]]}}, "structure_relaxed_by_dft": {"cubic_cell_side_angstrom": 11.536, "positions_angstrom": {"N": [[0.537, 7.606, 3.436], [4.328, 3.556, 6.025], [2.202, 7.719, 7.888], [3.804, 6.964, 9.978], [9.386, 7.072, 2.941], [1.387, 9.088, 5.63], [2.584, 1.882, 7.549], [1.02, 8.703, 0.973], [1.564, 6.171, 5.583], [3.213, 7.447, 3.836], [11.136, 10.486, 10.814], [2.153, 4.715, 7.843], [11.502, 9.071, 8.396], [2.371, 9.504, 10.178], [1.477, 1.781, 3.022], [11.385, 6.379, 7.865], [1.584, 3.324, 5.423], [2.533, 4.366, 10.678], [0.894, 10.498, 3.149], [1.018, 7.11, 10.323], [10.795, 0.72, 1.558], [11.142, 4.997, 3.984], [2.701, 6.436, 0.991], [4.14, 2.454, 3.252], [2.335, 4.699, 3.198], [1.738, 11.443, 0.65], [1.272, 0.4, 5.516], [3.998, 0.614, 5.519], [11.34, 6.104, 1.257], [2.392, 10.651, 7.698]], "Si": [[9.83, 10.237, 5.377], [6.267, 11.311, 3.036], [5.778, 5.047, 0.019], [8.873, 3.221, 1.328], [4.955, 10.715, 4.979], [10.957, 6.362, 2.944], [6.252, 1.717, 9.873], [7.074, 3.761, 2.834], [6.975, 3.167, 8.111], [2.721, 3.436, 6.76], [1.428, 4.103, 9.353], [10.008, 5.336, 0.365], [5.75, 4.558, 6.544], [2.628, 0.442, 6.581], [10.887, 0.909, 8.358], [9.617, 0.738, 6.503], [8.57, 9.309, 0.478], [1.699, 7.641, 4.68], [9.436, 1.288, 2.75], [5.193, 2.781, 0.076], [5.294, 7.411, 9.166], [11.236, 2.452, 0.574], [2.415, 7.855, 9.606], [6.237, 7.804, 2.893], [8.296, 9.277, 9.329], [5.601, 5.634, 2.261], [1.49, 6.218, 7.287], [4.621, 8.209, 4.597], [3.574, 5.723, 11.156], [1.447, 9.195, 7.38], [6.316, 9.53, 1.159], [3.08, 10.873, 9.335], [0.907, 1.886, 4.689], [1.372, 1.864, 8.852], [7.325, 8.623, 7.245], [10.08, 2.155, 10.086], [8.601, 4.817, 8.618], [5.534, 2.016, 2.273], [1.108, 7.016, 0.537], [6.322, 10.755, 6.911], [7.604, 4.817, 4.869], [9.941, 4.428, 5.186], [0.605, 10.483, 4.867], [6.101, 9.409, 10.257], [7.44, 1.306, 6.765], [5.432, 7.112, 6.818], [8.232, 1.568, 11.206], [5.339, 11.227, 9.031], [7.173, 6.154, 9.962], [2.65, 3.041, 2.556], [1.197, 9.982, 11.395], [9.095, 8.031, 5.956], [6.964, 1.8, 4.526], [0.273, 9.022, 2.468], [2.903, 2.999, 0.195], [10.575, 10.32, 9.164], [0.945, 0.38, 2.12], [8.543, 10.703, 3.456], [4.657, 2.168, 4.919], [9.901, 11.311, 0.262], [9.931, 5.976, 6.983], [2.252, 0.972, 10.855], [10.623, 4.385, 9.863], [9.526, 8.782, 2.422], [8.078, 7.043, 4.104], [3.282, 6.083, 2.618], [11.212, 7.479, 9.212], [1.268, 4.791, 4.548], [9.13, 7.39, 10.581], [10.203, 2.128, 4.79]]}}, "run_times": ["melt and quenches on learned NEPs in LAMMPS, and an anneal on PET-MAD-S 1.6, 6 runs (100 atoms): 3,439 to 4,794 s each on 4 vCPUs (AMD EPYC).", "r²SCAN+rVV10 relaxation in VASP, 6 runs (100 atoms): 400 to 942 s each on 16 vCPUs (AMD EPYC, Intel Xeon).", "r²SCAN response to a field in VASP, with no result, 2 runs: 98 to 5,047 s each on 16 vCPUs (AMD EPYC).", "r²SCAN+rVV10 elastic constants in VASP, 6 runs (100 atoms): 523 to 1,063 s each on 16 vCPUs (AMD EPYC, Intel Xeon).", "HSE06 levels in VASP, 4 runs (100 atoms): 92 to 180 s each on 16 vCPUs (AMD EPYC, Intel Xeon).", "r²SCAN optical spectrum in VASP, 4 runs (100 atoms): 434 to 617 s each on 16 vCPUs (AMD EPYC, Intel Xeon).", "r²SCAN response to a field in VASP, 2 runs (100 atoms): 1,940 to 2,856 s each on 16 vCPUs (AMD EPYC).", "r²SCAN+rVV10 force constants in VASP, 2 runs (100 atoms): 520 to 660 s each on 16 vCPUs (AMD EPYC).", "a step, with no result: 9,514 s on 16 vCPUs (AMD EPYC)."]}